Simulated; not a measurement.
{"formula": "BaCaPd2", "space_group": "Amm2", "property": "Bader charges", "method": {"name": "r²SCAN, with Bader's analysis of the density", "program": "our DFT code", "known_error": "In our tests on over 100 crystals, our DFT code's and VASP's mean charges of an element differed by 0.01 e in the median, and by about 0.3 e at most, in perchlorates, where our DFT code's match a calculation with all the electrons."}, "notes": ["A Bader charge is not an oxidation state: in a salt it's usually smaller, and in an alloy it also counts how the atoms share the space.", "Our own script averages the atoms' charges, and gives any maximum of the density on a bond between two like atoms of a non-metal or metalloid to those atoms.", "Electrons between the atoms, as in an electride, count as an atom's unless the density has a maximum there."], "values": {"mean_charges_e": {"Ba": 1.11, "Ca": 1.35, "Pd": -1.23}, "mean_basin_volumes_Å3": {"Ba": 27.8, "Ca": 16.1, "Pd": 32.1}}, "structure": {"cell": {"a": 4.512, "b": 4.174, "c": 11.467}, "sites": [["Ba", "2a", 0, 0, 0], ["Ca", "2b", 0.5, 0, 0.2749], ["Pd", "2a", 0, 0, 0.7232], ["Pd", "2b", 0.5, 0, 0.5813]], "relaxed_in": "r²SCAN", "starting_structure": "a calculated one from the Alexandria database"}, "ground_state": {"method": "r²SCAN", "program": "our DFT code", "energy_above_hull_meV_per_atom": 40, "magnetic_order": "none"}, "run_times": {"this_property": ["Our DFT code, r²SCAN single point with Bader charges (4 atoms, 1,944 k-points): 39 s on 4 vCPUs (AMD EPYC)."]}}